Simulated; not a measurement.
{"formula": "Zr4RhZn3", "space_group": "P4/mmm", "property": "plasma frequency and Fermi velocity", "method": {"name": "r²SCAN", "program": "The DFT code and BoltzTraP2 26.3.1", "known_error": "In our tests on 28 metals, its plasma frequencies missed the measured ones by 13% in the median and were mostly too high, most of all in the magnets Fe and FeSn, at 1.7 and 2.6 times the measured."}, "notes": ["BoltzTraP2 interpolated the bands from 900 irreducible k-points. The sums over the Fermi surface are at 300 K, without spin–orbit coupling. The plasma frequency is Drude's, unscreened. All electrons are taken to have one mean free path λ, which isn't calculated. Correlations that make electrons heavier are left out."], "values": {"plasma_frequency_eV": 3.07, "rms_fermi_velocity_1e5_m_per_s": 3.74, "resistivity_times_mean_free_path_1e-16_ohm_m2": 20.5, "lowest_plasma_frequency_eV": 2.44, "highest_plasma_frequency_eV": 3.34, "resistivity_times_mean_free_path_along_best_axis_1e-16_ohm_m2": 17.9, "resistivity_times_mean_free_path_along_worst_axis_1e-16_ohm_m2": 28.8}, "structure": {"cell": {"a": 3.336, "c": 13.059}, "sites": [["Zr", "2g", 0, 0, 0.121], ["Zr", "2g", 0, 0, 0.3738], ["Rh", "1c", 0.5, 0.5, 0], ["Zn", "1d", 0.5, 0.5, 0.5], ["Zn", "2h", 0.5, 0.5, 0.2477]], "relaxed_in": "r²SCAN", "starting_structure": "a calculated one from the Alexandria database"}, "ground_state": {"method": "r²SCAN", "program": "dft", "energy_above_hull_meV_per_atom": 24, "magnetic_order": "none"}, "notes_on_the_results": {"notes": ["The plasma frequency is 3.34 eV in the ab plane and 2.44 along c, with a root mean square of 3.07. On their own k-mesh, these sums have 0.47 states per eV and atom at the Fermi level.", "The resistivity times λ is 17.9 × 10⁻¹⁶ Ω m² in the ab plane and 28.8 along c, with a harmonic mean of 20.5."]}, "run_times": {"this_property": ["r²SCAN single point with band energies, 2 runs (8 atoms, 288 k-points): 12 s (bands at 63 k-points) and 18 s (bands at 156 k-points) on 4 vCPUs (AMD EPYC).", "r²SCAN single point with band energies, 5 runs (8 atoms, 288 k-points): from 10 s (bands at 360 k-points) to 17 s (bands at 900 k-points) on 16 vCPUs (AMD EPYC), summing to 63 s.", "BoltzTraP2, band interpolation and Boltzmann transport, 4 runs (8 atoms): from 3 s (6 bands, 63 irreducible k-points) to 10 s (7 bands, 900 irreducible k-points) on 4 vCPUs (AMD EPYC), summing to 21 s.", "Together these used 20 vCPU-minutes."]}}